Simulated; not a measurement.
{"formula": "Mg2Ni2Sn", "space_group": "C2/c", "property": "band gap", "method": {"name": "HSE06, without phonons or spin–orbit coupling", "program": "dft", "known_error": "In our tests HSE06 closed several narrow gaps, of up to 0.3 eV, and an optical one of 0.75 eV. A zero can also be false where the real crystal has a lower symmetry."}, "structure": {"cell": {"a": 9.143, "b": 5.072, "c": 7.385, "beta": 104.09}, "sites": [["Mg", "8f", 0.1566, 0.1479, 0.152], ["Ni", "8f", 0.135, 0.3532, 0.4958], ["Sn", "4e", 0, 0.6702, 0.25]], "relaxed_in": "r²SCAN", "starting_structure": "a calculated one from the Alexandria database"}, "values": {"band_gap_eV": 0.0, "band_gap_with_spin_orbit_eV": null}, "ground_state": {"method": "r²SCAN", "program": "dft", "energy_above_hull_meV_per_atom": 59, "band_gap_eV": 0.0, "band_gap_with_spin_orbit_eV": 0.0, "magnetic_order": "none"}, "notes_on_the_results": {"notes": ["HSE06 with spin–orbit coupling wasn't run, since so plain a metal would have no gap with it either.", "The remaining notes are on the crystal's structure and ground state.", "Another structure of this formula, one from Alexandria in space group Immm, lies 6 meV per atom below the crystal."]}, "run_times": {"this_property": ["HSE06 single point with band energies (10 atoms, 98 k-points, bands at 13 k-points): 46 s on 16 vCPUs (Intel Xeon)."]}}